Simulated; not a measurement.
{"formula": "CePt2", "space_group": "Fd-3m", "property": "relaxed structure and ground state", "method": {"name": "LAK", "program": "VASP 6.6.1", "in_general": "The crystal is relaxed with density functional theory in VASP, a plane-wave PAW code, using LAK, a meta-GGA functional, with spin. DFT starts from a learned potential's guess (PET-MAD or PET-OMat) where that lies near the starting structure, and from the starting structure too where the guess goes far. A few collinear magnetic orders are tried wherever a moment survives, and the relaxation keeps the starting symmetry unless such an order lowers it. All this is at 0 K, for perfectly ordered crystals, without zero-point energy, spin–orbit coupling, a Hubbard U or long-range dispersion forces. VASP gives the energies, forces and stresses, and our own optimiser moves the atoms and the cell, with the stress corrected for the finite cutoff."}, "notes": ["Ce's 4f electrons are in the valence. Functionals often place such levels poorly, and we haven't tested LAK on them."], "caution": "Some of these results are doubtful; see the notes after them.", "structure": {"origin_choice": 2, "cell": {"a": 7.892}, "sites": [["Ce", "8a", 0.125, 0.125, 0.125], ["Pt", "16d", 0.5, 0.5, 0.5]], "relaxed_in": "LAK", "starting_structure": "a calculated one from the Materials Project", "before_relaxation": {"space_group": "Fd-3m", "origin_choice": 2, "cell": {"a": 7.762}, "sites": [["Ce", "8a", 0.125, 0.125, 0.125], ["Pt", "16d", 0.5, 0.5, 0.5]]}}, "values": {"volume_Å3_per_atom": 20.48, "density_g_per_cm3": 14.33, "formation_energy_eV_per_atom": -1.135, "band_gap_eV": 0.0, "magnetic_order": "ferromagnetic", "net_spin_moment_μB_per_formula_unit": 1.11, "largest_atomic_spin_moment_μB": 1.09}, "notes_on_the_results": {"notes": ["Relaxed CePt₂: space group Fd-3m, 6 atoms in the primitive cell, 20.48 Å³ per atom, 14.33 g/cm³", "Neighbours: Ce has 12 Pt at 3.27 Å and 4 Ce at 3.42 Å. Pt has 6 Pt at 2.79 Å and 6 Ce at 3.27 Å [icosahedron].", "Formation energy: −1.135 eV per atom, from fcc Ce (space group Fm-3m, antiferromagnetic in LAK) and fcc Pt (space group Fm-3m, ferromagnetic in LAK, unlike the real metal).", "Magnetism: undecided, since the states that were compared may fill their orbitals differently. The results here are for the one that ends lowest, which is ferromagnetic, with a net moment of 1.11 μB per formula unit (μ₀M = 0.210 T). The moments within atomic spheres, whose radii are about 0.4 of each atom's shortest bond and so grow with it, are Ce 1.09, Pt −0.07 μB.", "This is the lowest state found from six collinear starts. On the structure relaxed from parallel spins, rougher runs with fewer k-points give the states these energies in meV per Ce, by the share of Ce–Ce pairs that are opposed: 1/4 at 3.42 Å, −466; all at 3.42 Å, −107; parallel, 0; 3/4 at 3.42 Å (0.8 μB on Ce), +23. With each relaxed and with the full k-points, the best other state lies 305 meV per Ce higher. The list leaves out further states, from +24 up.", "The rougher runs and the final ones disagree by far more than their k-points explain, so they probably reached different fillings of the orbitals. So the differences from parallel spins in the list aren't couplings of the spins and aren't counted as such, and the order is in doubt.", "Band gap (LAK): none, so it is a metal. The density of states at the Fermi level, averaged over about 0.1 eV, is 0.39 per eV per atom. Its spin polarisation is 1%, in favour of the minority spin."], "on_the_method": {"caveats": ["The rougher runs and the final ones disagree by far more than their k-points explain, so they probably reached different fillings of the orbitals. So the differences from parallel spins in the list aren't couplings of the spins and aren't counted as such, and the order is in doubt."]}}, "run_times": {"this_calculation": ["VASP, LAK single point, 7 runs: from 3.8 min (6 atoms, 6×6×6 k-mesh, light settings) to 61 min (12 atoms, 108 k-points, spin-polarised, light settings) on 4 vCPUs (Intel Xeon), summing to 2.6 h.", "VASP, LAK single point, 4 runs (12 atoms, spin-polarised): from 27 min (108 k-points, light settings) to 52 min (196 k-points) on 16 vCPUs, summing to 2.5 h.", "The learned potential PET-OMat, finite-difference Hessian to precondition DFT's relaxation, 3 runs: from 8 s (12 atoms) to 10 s (6 atoms) on 4 vCPUs, summing to 27 s.", "VASP, LAK relaxation, 4 runs (spin-polarised): from 14 min (6 atoms, 6×6×6 k-mesh, 4 steps) to 65 min (12 atoms, 108 k-points, 6 steps) on 16 vCPUs, summing to 3.3 h.", "VASP, LAK single point with band energies, 2 runs (6 atoms, 7×7×7 k-mesh, bands at 45 k-points, spin-polarised): 11 to 26 min each on 16 vCPUs (AMD EPYC).", "Together these used 113 vCPU-hours."]}}